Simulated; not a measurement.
{"material": "amorphous Zr₆₀La₄₀ oxynitride with 30% N", "nominal_atomic_percent": {"La": 15.59, "N": 18.31, "O": 42.71, "Zr": 23.39}, "how_its_cells_were_made": "The learned potential PET-MAD-S 1.6 cooled 6 melts of about 100 atoms (starting temperature 3900 to 4300 K) at 85 to 95 K/ps, with its pressure corrected to DFT's, to 45% of their starting temperature, and then to 300 K in a few ps. VASP, in r²SCAN+rVV10 without spin, then relaxed each glass's atoms and volume at 0 K. Springs kept the hot anions from pairing. So fast a quench leaves more disorder than a real glass has, and the composition may really crystallise or unmix.", "cell": "Number 1 of 6. One cell's values scatter about the glass's.", "atoms_in_the_cell": {"La": 16, "N": 18, "O": 43, "Zr": 23}, "structure": {"method": "A learned potential's quench, last relaxed in r²SCAN+rVV10 by our DFT code.", "cubic_cell_side_angstrom": 11.471, "positions_angstrom": {"La": [[3.63, 9.34, 3.55], [8.93, 6.68, 9.11], [1.43, 0.49, 6.09], [5.92, 6.98, 6.89], [3.58, 1.8, 3.46], [0.85, 6.91, 7.6], [3.71, 9.69, 7.11], [10.5, 9.98, 3.55], [3.26, 8.28, 10.6], [6.62, 9.87, 9.38], [5.74, 5.15, 3.35], [6.19, 0.69, 6.19], [6.84, 3.71, 8.79], [10.36, 8.86, 0.13], [3.76, 1.35, 9.18], [9.06, 0.89, 11.42]], "N": [[8.2, 0.07, 7.4], [10.14, 6.43, 4.46], [11.3, 3.54, 1.47], [7.02, 6.36, 1.58], [5.86, 9.45, 2.5], [8.09, 5.71, 6.88], [9.72, 5.75, 1.4], [2.21, 11.16, 8.25], [11.04, 4.93, 7.29], [10.82, 3.57, 4.37], [11.0, 11.19, 7.37], [8.65, 8.69, 2.32], [4.64, 5.48, 5.43], [3.74, 6.81, 2.95], [10.04, 10.38, 9.87], [2.56, 2.64, 5.52], [0.95, 6.33, 1.46], [11.14, 1.79, 10.1]], "O": [[5.09, 0.91, 11.06], [8.27, 2.3, 5.3], [7.39, 10.8, 0.24], [3.68, 6.11, 11.39], [5.77, 1.29, 2.13], [4.71, 3.5, 10.35], [10.82, 11.17, 1.39], [7.98, 4.57, 3.97], [7.29, 0.1, 4.11], [1.2, 9.77, 11.07], [0.05, 2.29, 7.0], [11.07, 7.05, 10.16], [4.83, 8.43, 8.65], [5.18, 11.23, 8.1], [2.18, 5.29, 6.46], [8.15, 8.22, 10.79], [1.35, 1.43, 2.19], [6.89, 3.61, 1.81], [1.27, 9.76, 2.86], [3.49, 11.29, 4.97], [2.03, 0.83, 11.03], [10.79, 0.62, 4.59], [5.57, 2.68, 4.43], [1.72, 4.96, 3.77], [5.6, 9.42, 5.48], [5.3, 2.53, 7.44], [9.77, 4.5, 10.21], [1.5, 4.27, 10.7], [9.03, 9.41, 5.27], [9.01, 2.94, 7.66], [2.54, 6.75, 9.08], [10.32, 8.04, 7.4], [7.42, 2.79, 10.96], [5.28, 9.21, 11.31], [4.01, 3.69, 1.79], [7.23, 5.49, 10.24], [4.91, 5.19, 8.19], [9.02, 1.74, 2.28], [2.51, 8.11, 5.66], [7.33, 7.37, 4.62], [2.78, 3.47, 8.36], [7.75, 8.44, 7.81], [3.51, 10.97, 1.77]], "Zr": [[9.05, 4.29, 5.65], [9.04, 7.43, 5.91], [10.68, 3.43, 8.64], [10.9, 2.06, 2.95], [5.53, 2.69, 0.52], [7.11, 9.51, 4.12], [0.97, 2.51, 0.08], [8.6, 6.7, 2.93], [7.33, 2.15, 3.42], [3.42, 4.96, 9.6], [3.95, 3.84, 6.6], [9.51, 10.0, 7.9], [6.96, 8.33, 0.97], [1.5, 11.0, 1.26], [0.49, 11.34, 9.47], [2.91, 6.32, 4.8], [9.65, 1.18, 6.49], [11.28, 5.21, 2.97], [5.51, 10.98, 1.11], [11.33, 5.48, 11.44], [2.84, 5.56, 1.68], [0.85, 3.84, 5.84], [8.03, 4.8, 0.45]]}}, "density": {"method": "The volume that VASP's r²SCAN+rVV10 gave after the learned potential's quench.", "known_error": "It was 4% from the measured density (root mean square) in 45 oxide glasses and dense films.", "g_per_cm3": 5.79}, "thermal_conductivity": {"method": "Calculated by the harmonic theory of Allen and Feldman, in r²SCAN+rVV10 without spin, by our plane-wave PAW DFT code. That relaxed the cell's atoms again at its volume, to 0.003 eV/Å, and found its force constants by perturbation theory, at 500 eV and Γ. They were interpolated to 4×4×4 wavevectors, with the long-ranged forces of the Born charges. A mode's diffusivity sums its couplings to the others by the heat flux, and we gave that sum's delta function a Gaussian's standard deviation of 0.99 meV, which is four spacings of the lower half of the modes. The modes have Bose–Einstein statistics, and the structure is frozen at every temperature. Anharmonicity, the long free paths of sound waves, any electrons' heat and a film's interfaces are left out.", "known_error": "It usually reads low, and it failed its check on films. For about 55 bulk oxide glasses at room temperature, it gave a median 0.8 of the measured value, and 0.65 to 1.1 for eight in ten. About a quarter of those were measured as diffusivities, which we multiplied by our own heat capacities. For 19 oxide and nitride films the median was 0.8 too, but that range was 0.5 to 1.6, and it predicted the changes between one laboratory's films no better than assuming none. In–Zn and In–Ga–Zn oxides read 0.45 to 0.75, and no oxide of Hf or Zr could be checked. Other temperatures are nearly unchecked, and the cold values can be much lower still, as Si₃N₄'s was at 100 K.", "at_300_k_w_per_m_k": 0.795, "along_x_y_and_z_at_300_k_w_per_m_k": [0.824, 0.775, 0.788], "by_temperature_w_per_m_k": {"100 K": 0.421, "150 K": 0.572, "200 K": 0.676, "250 K": 0.747, "300 K": 0.795, "400 K": 0.853, "500 K": 0.884, "600 K": 0.902}}, "dielectric_response": {"method": "Perturbation theory in r²SCAN+rVV10 by our DFT code, on a shifted 2×2×2 mesh, with the ions' part from the harmonic modes at Γ. One soft mode can dominate that part in a cell.", "known_error": "These weren't themselves checked against measurements. In 356 oxide cells both constants were a median 2% above those of a method in VASP, whose static constant erred by about 25% against measured oxides. That one was 1.6 to 1.8 times too high for five of nine films with much La or Zr, and only 0.4 to 0.6 of the four highest measured constants, those of Nb₂O₅, SrTa₂O₆, LaLuO₃ and a bismuth borate.", "electronic_dielectric_constant": 5.32, "static_dielectric_constant": 28.1, "mean_born_charges_e": {"La": 4.25, "N": -3.3, "O": -2.74, "Zr": 4.75}}, "run_times": ["r²SCAN+rVV10 relaxation, perturbation theory with a field and Allen–Feldman sums in our DFT code (100 atoms): 678 s on 16 vCPUs (AMD EPYC)."]}